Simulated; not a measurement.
{"formula": "YPdAu2", "space_group": "Fmmm", "property": "Bader charges", "method": {"name": "r²SCAN, with Bader's analysis of the density", "program": "our DFT code", "known_error": "In our tests on over 100 crystals, our DFT code's and VASP's mean charges of an element differed by 0.01 e in the median, and by about 0.3 e at most, in perchlorates, where our DFT code's match a calculation with all the electrons."}, "notes": ["A Bader charge is not an oxidation state: in a salt it's usually smaller, and in an alloy it also counts how the atoms share the space.", "Our own script averages the atoms' charges, and gives any maximum of the density on a bond between two like atoms of a non-metal or metalloid to those atoms.", "Electrons between the atoms, as in an electride, count as an atom's unless the density has a maximum there.", "The values leave out spin–orbit coupling."], "values": {"mean_charges_e": {"Y": 1.8, "Pd": -0.5, "Au": -0.65}, "mean_basin_volumes_Å3": {"Y": 13.5, "Pd": 19.0, "Au": 21.3}}, "structure": {"cell": {"a": 5.656, "b": 6.074, "c": 8.753}, "sites": [["Y", "4a", 0, 0, 0], ["Pd", "4b", 0, 0, 0.5], ["Au", "8f", 0.25, 0.25, 0.25]], "relaxed_in": "r²SCAN", "starting_structure": "a calculated one from the Alexandria database"}, "ground_state": {"method": "r²SCAN", "program": "our DFT code", "energy_above_hull_meV_per_atom": 27, "magnetic_order": "none"}, "run_times": {"this_property": ["Our DFT code, r²SCAN single point with Bader charges (4 atoms, 3,072 k-points): 54 s on 4 vCPUs (Intel Xeon)."]}}